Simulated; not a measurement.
{"formula": "La3ScSb4", "space_group": "P2/c", "property": "plasma frequency and Fermi velocity", "method": {"name": "r²SCAN+rVV10", "program": "The DFT code and BoltzTraP2 26.3.1", "known_error": "In our tests on 28 metals, its plasma frequencies missed the measured ones by 13% in the median and were mostly too high, most of all in the magnets Fe and FeSn, at 1.7 and 2.6 times the measured."}, "notes": ["The sums over the Fermi surface are at 300 K, without spin–orbit coupling. The plasma frequency is Drude's, unscreened. All electrons are taken to have one mean free path λ, which isn't calculated. Correlations that make electrons heavier are left out."], "caution": "Some of these results are doubtful; see the notes after them.", "structure": {"cell": {"a": 7.802, "b": 9.026, "c": 7.819, "beta": 109.53}, "sites": [["La", "2e", 0, 0.1235, 0.25], ["La", "2e", 0, 0.6284, 0.25], ["La", "2f", 0.5, 0.3725, 0.25], ["Sc", "2f", 0.5, 0.8764, 0.25], ["Sb", "4g", 0.2584, 0.3657, 0.5098], ["Sb", "4g", 0.2697, 0.1144, 0.9994]], "relaxed_in": "r²SCAN+rVV10", "starting_structure": "a calculated one from the Alexandria database"}, "values": {"plasma_frequency_eV": 1.34, "rms_fermi_velocity_1e5_m_per_s": 4.67, "resistivity_times_mean_free_path_1e-16_ohm_m2": 132, "lowest_plasma_frequency_eV": 1.3, "highest_plasma_frequency_eV": 1.41, "resistivity_times_mean_free_path_along_best_axis_1e-16_ohm_m2": 120, "resistivity_times_mean_free_path_along_worst_axis_1e-16_ohm_m2": 139}, "ground_state": {"method": "r²SCAN+rVV10", "program": "dft", "energy_above_hull_meV_per_atom": 50, "magnetic_order": "none"}, "notes_on_the_results": {"notes": ["The plasma frequency is 1.41 eV at 2° from [10−1], 1.31 at 2° from [101] and 1.30 along b, with a root mean square of 1.34. On their own k-mesh, these sums have 0.10 states per eV and atom at the Fermi level.", "The resistivity times λ is 120 × 10⁻¹⁶ Ω m² along [10−1], 138 along [101] and 139 along b, with a harmonic mean of 132.", "A check of the slopes at some points suggests that the interpolation makes the plasma frequency about 6% too low.", "In this method it has few carriers, whose number rests on a slight overlap of the bands, so these figures are only rough."]}, "run_times": {"this_property": ["r²SCAN+rVV10 single point with band energies, 27 runs (16 atoms, 90 k-points): from 32 s (bands at 306 k-points) to 7.6 min (bands at 1,314 k-points) on 16 vCPUs, summing to 87 min.", "BoltzTraP2, band interpolation and Boltzmann transport, 5 runs (16 atoms, 8 bands): from 3 s (130 irreducible k-points) to 40 s (2,212 irreducible k-points) on 4 vCPUs (AMD EPYC), summing to 61 s.", "BoltzTraP2, band interpolation and Boltzmann transport, 2 runs (16 atoms, 8 bands): 97 s (6,344 irreducible k-points) and 8.3 min (13,136 irreducible k-points) on 32 vCPUs (Intel Xeon).", "Together these used 29 vCPU-hours."]}}